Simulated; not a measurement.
{"formula": "OsB2", "space_group": "Pmmn", "property": "the elastic constants, and the bulk, shear and Young's moduli, in a hybrid", "method": {"name": "small strains in a hybrid, starting from the crystal as relaxed in r²SCAN0", "program": "dft", "run_in": "r²SCAN0", "as_run": ["The DFT code strained the relaxed crystal in r²SCAN0. Its stresses are corrected for a coarse k-mesh by runs of r²SCAN. r²SCAN has next to no gap there, so a second coarse mesh checks that correction. With unscreened exchange a metal's shear constants may be further off."], "in_general": "The crystal is strained slightly along each independent direction, in the hybrid that relaxed it and its own magnetic order. Each cell's atoms are relaxed on a coarse k-mesh, and r²SCAN's change of stress on a fine one corrects for that, except in a magnetic or correlated insulator, or where a strain nearly closes r²SCAN's gap. The moduli are Hill's means at 0 K. The DFT code relaxes the crystal and each strained cell's atoms, and gives the stresses. Our own scripts combine them and fit the constants.", "caveats": ["Those differ slightly, which adds to the error of any difference between the runs, and can by itself fail a check."]}, "notes": ["The DFT code strained the relaxed crystal in r²SCAN0. Its stresses are corrected for a coarse k-mesh by runs of r²SCAN. r²SCAN has next to no gap there, so a second coarse mesh checks that correction. With unscreened exchange a metal's shear constants may be further off."], "caution": "Some of these results are doubtful; see the notes after them.", "structure": {"origin_choice": 2, "cell": {"a": 2.849, "b": 4.662, "c": 4.062}, "sites": [["Os", "2a", 0.25, 0.25, 0.1573], ["B", "4e", 0.25, 0.0551, 0.64]], "relaxed_in": "r²SCAN0", "starting_structure": "a measured one from the Crystallography Open Database"}, "values": {"bulk_modulus_in_GPa": 347, "shear_modulus_in_GPa": 189, "Young's_modulus_in_GPa": 480}, "notes_on_the_results": {"notes": ["Elastic constants in GPa (atoms relaxed under strains of about 2%, x along a and y in the plane of a and b): C₁₁ = 641, C₁₂ = 180, C₁₃ = 129, C₂₂ = 655, C₂₃ = 195, C₃₃ = 836, C₄₄ = 206, C₅₅ = 77.3, C₆₆ = 227.", "A polycrystal, by Hill's mean: bulk modulus 347 GPa, shear modulus 189 GPa, Young's modulus 480 GPa, Poisson's ratio 0.27.", "A strain moves atoms by up to 0.06 Å, so a constant may depend on the strain's size.", "With 350 k-points on the coarse mesh in place of 250, the bulk and shear moduli are 347 and 187 GPa, and single strains' stiffnesses move by up to 5%.", "Held at r²SCAN0's lattice and not its own, and with its atoms relaxed, r²SCAN gives a bulk modulus of 348 GPa and a shear modulus of 191 GPa."], "on_the_method": {"caveats": ["With 350 k-points on the coarse mesh in place of 250, the bulk and shear moduli are 347 and 187 GPa, and single strains' stiffnesses move by up to 5%."]}}, "run_times": {"this_calculation": ["r²SCAN relaxation in a fixed cell for the elastic constants, 7 runs (6 atoms, 6,120 k-points): from 23 s (5 steps) to 1.9 min (6 steps) on 16 vCPUs, summing to 8.7 min.", "r²SCAN0 relaxation in a fixed cell for the elastic constants, 6 runs (6 atoms, 250 k-points): from 70 s (4 steps) to 4.6 min (5 steps) on 16 vCPUs, summing to 14 min.", "r²SCAN single point for the elastic constants, 12 runs (6 atoms): from 3 s (250 k-points) to 6 s (350 k-points) on 4 vCPUs (AMD EPYC), summing to 56 s.", "r²SCAN single point for the elastic constants, 6 runs (6 atoms, 6,120 k-points): 8 to 19 s each on 16 vCPUs, summing to 75 s.", "r²SCAN0 single point for the elastic constants, 6 runs (6 atoms, 350 k-points): 34 to 74 s each on 16 vCPUs, summing to 5.8 min.", "Together these used 7.9 vCPU-hours."]}}